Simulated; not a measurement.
{"material": "amorphous SiO₂/largely crystalline HfO₂ with an oxide layer of 75% Ca and 25% Sr", "family": "dipole layers between amorphous silica and largely crystalline hafnia", "design": {"dopant": "Sr", "codopant": "Ca", "share": 75}, "added_cations_1e14_per_cm2": {"Ca": 5.44, "Sr": 1.81}, "method": "Learned potentials made this structure. NEP89 quenched the two films, and PET-MAD relaxed them, and then, with every mass set to 25 u, melted the middle of the stack at 5000 K, held it at 3200 K for 4.5 ps, cooled it to 1400 K in 9 ps and then to 100 K, and relaxed it. r²SCAN at 500 eV (PAW, Γ point, dipole correction) then relaxed it for up to 12 steps, towards 0.12 eV/Å. Atoms tagged 0 stayed where the potentials put them, and those tagged 2 moved as one body. The undoped stacks' and crystalline oxides' values were calculated beforehand in the DFT code, with the same PAW files. A threshold shift is the vacuum step of a blank, which is the same stack with a layer of HfO₂, less this stack's.", "check_against_measurements": "This method missed its check: for six elements, differences between mean shifts were 0.32 V off, where 0.25 was allowed and predicting no change gives 0.44. That supports a large change's direction, and not its size. The other quantities are unchecked. No measured shift was compared for Ca. Measured with Sr alone, in other stacks: the most negative of five caps of unknown dose (Kirsch et al., Applied Physics Letters, 2008), whose shifts were 0.25 to 0.6 V in size (Sivasubramani et al., VLSI Symposium 2007).", "limits": "There is no silicon channel, gate metal or fixed charge, and the layer was put at the interface by hand. The potentials have no explicit long-range electrostatics. PET-MAD's energies favour large dipoles more than r²SCAN's do, so it probably exaggerates differences between layers. The slab's free faces can set its gap. The melt's height is fixed by an assumed volume for each oxide, which the added thickness mostly repeats.", "note": "This is one small glass. Its step scatters from glass to glass by 0.6 to 1.2 V, depending on the layer, so only the mean of many is a prediction. A state's shares are as the DFT code divides it among the atoms, and another division would give other shares.", "zero_of_the_shifts": "The blank only adds HfO₂ to HfO₂, which should shift nothing, yet its vacuum step lies 0.26 ± 0.05 V from that of the stack with no layer, for an unknown cause. So the zero of these shifts is unsure by about that much, and those from the blank were mostly more negative than the measured ones.", "threshold_shift_of_all_cells_V": {"mean": -0.994, "standard_error": 0.088, "cells": 128, "mean_from_the_stack_with_no_layer": -0.729}, "r2SCAN": {"vacuum_step_hafnia_less_silica_eV": 0.787, "slab_gap_eV": 3.381, "highest_filled_state_shares": {"O": 0.95, "Si": 0.0, "Hf": 0.05, "Ca": 0.0, "Sr": 0.0}, "lowest_empty_state_shares": {"O": 0.68, "Si": 0.25, "Hf": 0.0, "Ca": 0.02, "Sr": 0.04}, "threshold_shift_V": -2.427, "largest_force_left_eV_per_angstrom": 0.498, "dopants": {"Ca": {"effective_coordination_number": 4.71, "oxygen_bond_angstrom": 2.331, "share_of_its_oxygens_on_Si": 0.4, "share_of_its_oxygens_on_Hf": 0.68}, "Sr": {"effective_coordination_number": 4.66, "oxygen_bond_angstrom": 2.525, "share_of_its_oxygens_on_Si": 0.7, "share_of_its_oxygens_on_Hf": 0.3}}, "Si_O_Si_bridges": 42, "oxygens_on_one_Si": 12, "O_O_bonds": 0}, "HSE06_on_that_structure": {"vacuum_step_hafnia_less_silica_eV": 0.732, "slab_gap_eV": 4.37}, "structure_from_the_learned_potentials": {"cell_angstrom": [10.5, 10.5, 29.0], "elements": "O O Si O Si O Si O O O O Si O Si O O Si O O O O O O Si O O O O Si O O O Si Si Si O O Si O O Si O Si O O Si Si O O Si O Si Si O Si Si O O O O O O O O O O O Si O O Si Si O O Hf Hf O O O Hf Hf O O O O Hf Hf O Hf O Hf Hf O O O O O O O Hf Hf O O O O O O O O O Hf Hf O O O Hf Hf O O Hf O Hf O O O O Hf O Hf Hf O Hf Hf O O O O O Hf O Hf O O O Ca Sr Ca Ca O O Ca O O O O O Sr Ca O Ca", "tags": "0000110011101101010100000011000010000101101100111010111101000110010010101112212211121221222121112122111121111221121212222122211122211222121212211111111111111111", "positions_angstrom": [[2.664, 7.051, 7.588], [5.564, 3.476, 8.059], [6.219, 0.589, 7.089], [2.446, 10.055, 8.999], [4.735, 4.351, 11.916], [6.426, 0.632, 10.649], [6.163, 3.412, 6.558], [1.375, 8.033, 5.555], [0.448, 1.282, 12.368], [6.61, 6.674, 10.11], [9.692, 8.838, 12.054], [8.824, 4.387, 7.377], [4.832, 5.928, 11.857], [3.708, 3.788, 14.596], [7.292, 1.156, 8.201], [8.48, 6.676, 13.768], [5.41, 6.345, 6.065], [4.055, 7.26, 9.855], [6.736, 7.254, 5.756], [0.823, 2.644, 10.201], [0.376, 8.959, 7.806], [8.032, 5.595, 8.056], [9.531, 3.603, 8.617], [0.558, 3.048, 8.639], [3.46, 4.846, 8.637], [6.916, 9.828, 6.354], [6.109, 3.733, 12.52], [4.79, 4.852, 15.147], [0.179, 8.973, 6.208], [4.008, 6.889, 5.371], [3.392, 2.081, 8.659], [5.607, 4.732, 5.741], [9.489, 5.643, 13.072], [7.649, 8.38, 6.547], [3.836, 6.4, 8.515], [9.908, 4.815, 6.236], [5.872, 1.86, 6.092], [0.023, 1.274, 10.83], [5.21, 6.528, 7.664], [1.035, 7.994, 10.214], [7.636, 3.364, 11.889], [7.77, 8.082, 8.157], [5.296, 7.153, 10.91], [9.152, 7.024, 10.058], [9.162, 8.438, 5.909], [3.307, 0.58, 8.037], [7.887, 6.811, 9.122], [8.046, 2.122, 12.8], [10.393, 4.836, 14.143], [0.934, 4.253, 6.13], [0.094, 6.355, 12.08], [4.21, 3.451, 8.923], [7.444, 1.517, 9.804], [3.46, 9.735, 12.95], [1.053, 9.283, 9.234], [4.956, 9.189, 13.227], [0.987, 2.714, 5.509], [4.458, 3.488, 10.544], [1.383, 4.032, 7.66], [1.86, 5.415, 5.497], [4.829, 0.07, 7.785], [8.65, 4.604, 12.102], [7.31, 3.101, 10.301], [2.594, 0.757, 6.582], [7.766, 3.491, 6.577], [4.238, 2.271, 14.593], [0.278, 0.039, 5.702], [2.464, 6.873, 5.968], [5.528, 8.446, 11.824], [0.528, 1.597, 7.89], [10.202, 7.634, 11.141], [1.073, 1.298, 6.361], [2.181, 3.978, 15.071], [7.386, 3.507, 16.223], [6.753, 5.0, 19.784], [2.42, 8.608, 23.208], [0.95, 8.611, 21.815], [2.241, 0.488, 18.774], [8.92, 8.619, 21.608], [2.422, 1.606, 23.208], [9.14, 8.501, 19.439], [4.869, 10.317, 19.889], [2.821, 6.738, 15.272], [1.274, 10.359, 23.629], [4.241, 7.169, 17.742], [2.421, 5.104, 23.206], [10.338, 3.357, 22.093], [9.557, 5.922, 16.594], [7.674, 5.109, 23.192], [3.719, 6.856, 23.578], [5.084, 6.858, 22.102], [3.778, 1.411, 19.513], [3.718, 10.357, 23.583], [8.082, 6.095, 18.845], [9.973, 10.34, 19.878], [3.49, 3.942, 12.873], [8.921, 1.608, 21.61], [7.802, 3.379, 19.12], [0.953, 5.106, 21.81], [5.082, 10.358, 22.105], [4.687, 6.817, 15.804], [5.075, 8.202, 14.467], [4.402, 2.06, 17.76], [10.361, 7.091, 19.982], [3.666, 8.612, 21.622], [5.878, 4.76, 17.979], [0.356, 7.618, 15.054], [5.046, 3.335, 19.995], [6.324, 1.12, 16.238], [6.196, 8.609, 21.809], [5.085, 3.357, 22.102], [9.182, 1.796, 19.419], [1.687, 5.377, 17.626], [6.198, 1.606, 21.816], [1.68, 0.028, 15.896], [10.339, 6.858, 22.091], [0.71, 0.009, 17.561], [8.971, 6.861, 23.56], [6.528, 10.356, 23.627], [7.673, 8.609, 23.194], [8.924, 5.11, 21.607], [8.96, 7.666, 15.43], [1.274, 3.358, 23.629], [8.969, 10.361, 23.571], [3.67, 1.605, 21.622], [10.121, 1.586, 17.671], [7.22, 10.034, 16.996], [9.72, 8.996, 17.553], [7.676, 1.607, 23.198], [10.336, 10.361, 22.095], [3.718, 3.354, 23.578], [5.242, 8.477, 18.952], [6.38, 2.571, 17.728], [6.198, 5.109, 21.808], [6.529, 3.362, 23.623], [1.276, 6.855, 23.624], [5.408, 6.674, 20.0], [8.969, 3.36, 23.563], [1.183, 5.769, 15.754], [3.67, 5.104, 21.622], [7.668, 5.335, 16.949], [0.952, 1.609, 21.813], [6.53, 6.86, 23.622], [5.33, 9.407, 17.15], [1.074, 3.29, 13.17], [4.394, 1.15, 11.79], [3.613, 5.318, 18.902], [3.978, 0.512, 16.025], [10.389, 3.245, 20.01], [7.485, 0.964, 18.469], [7.918, 10.326, 12.347], [0.377, 10.409, 10.113], [8.945, 1.242, 10.415], [6.941, 6.902, 16.097], [7.209, 8.724, 18.769], [8.215, 9.508, 15.323], [1.187, 9.469, 13.699], [6.561, 2.299, 14.454], [5.888, 0.011, 13.388], [10.363, 5.184, 18.906]]}, "structure_after_r2SCAN": {"cell_angstrom": [10.5, 10.5, 29.0], "elements": "O O Si O Si O Si O O O O Si O Si O O Si O O O O O O Si O O O O Si O O O Si Si Si O O Si O O Si O Si O O Si Si O O Si O Si Si O Si Si O O O O O O O O O O O Si O O Si Si O O Hf Hf O O O Hf Hf O O O O Hf Hf O Hf O Hf Hf O O O O O O O Hf Hf O O O O O O O O O Hf Hf O O O Hf Hf O O Hf O Hf O O O O Hf O Hf Hf O Hf Hf O O O O O Hf O Hf O O O Ca Sr Ca Ca O O Ca O O O O O Sr Ca O Ca", "tags": "0000110011101101010100000011000010000101101100111010111101000110010010101112212211121221222121112122111121111221121212222122211122211222121212211111111111111111", "positions_angstrom": [[2.664, 7.051, 7.588], [5.564, 3.476, 8.059], [6.219, 0.589, 7.089], [2.446, 10.055, 8.999], [4.694, 4.116, 11.99], [6.565, 0.215, 10.537], [6.163, 3.412, 6.558], [1.375, 8.033, 5.555], [0.362, 1.379, 12.37], [6.599, 6.68, 10.121], [9.648, 8.682, 12.031], [8.824, 4.387, 7.377], [4.832, 5.677, 11.768], [3.586, 3.676, 14.736], [7.292, 1.156, 8.201], [8.203, 6.471, 13.609], [5.41, 6.345, 6.065], [4.038, 7.217, 9.874], [6.736, 7.254, 5.756], [0.874, 2.628, 10.175], [0.376, 8.959, 7.806], [8.032, 5.595, 8.056], [9.531, 3.603, 8.617], [0.558, 3.048, 8.639], [3.46, 4.846, 8.637], [6.916, 9.828, 6.354], [6.029, 3.509, 12.657], [4.57, 4.854, 15.35], [0.179, 8.973, 6.208], [4.008, 6.889, 5.371], [3.392, 2.081, 8.659], [5.607, 4.732, 5.741], [9.272, 5.44, 13.026], [7.649, 8.38, 6.547], [3.836, 6.4, 8.515], [9.908, 4.815, 6.236], [5.872, 1.86, 6.092], [0.028, 1.274, 10.844], [5.21, 6.528, 7.664], [0.998, 7.91, 10.192], [7.506, 3.066, 11.993], [7.77, 8.082, 8.157], [5.254, 6.987, 10.95], [9.155, 6.91, 10.005], [9.162, 8.438, 5.909], [3.307, 0.58, 8.037], [7.856, 6.798, 9.115], [7.877, 1.764, 12.82], [10.168, 4.645, 14.122], [0.934, 4.253, 6.13], [-0.045, 6.192, 12.094], [4.21, 3.451, 8.923], [7.467, 1.322, 9.825], [3.133, 9.576, 12.657], [1.038, 9.251, 9.269], [4.595, 9.109, 13.171], [0.987, 2.714, 5.509], [4.377, 3.332, 10.565], [1.383, 4.032, 7.66], [1.86, 5.415, 5.497], [4.829, 0.07, 7.785], [8.555, 4.303, 12.073], [7.097, 2.825, 10.41], [2.594, 0.757, 6.582], [7.766, 3.491, 6.577], [4.072, 2.18, 14.923], [0.278, 0.039, 5.702], [2.464, 6.873, 5.968], [5.374, 8.205, 11.967], [0.528, 1.597, 7.89], [10.164, 7.493, 11.116], [1.073, 1.298, 6.361], [2.028, 3.869, 15.087], [6.623, 2.859, 16.319], [5.8, 4.147, 19.773], [1.28, 7.738, 23.164], [-0.19, 7.741, 21.771], [1.175, -0.221, 18.75], [7.78, 7.749, 21.563], [1.282, 0.736, 23.164], [8.13, 7.687, 19.415], [3.82, 9.504, 19.883], [2.275, 6.612, 15.029], [0.134, 9.489, 23.585], [3.329, 6.432, 17.74], [1.281, 4.234, 23.162], [9.198, 2.487, 22.048], [8.331, 5.27, 16.414], [6.535, 4.24, 23.148], [2.579, 5.987, 23.534], [3.944, 5.988, 22.058], [2.772, 0.639, 19.474], [2.578, 9.487, 23.539], [7.011, 5.222, 18.692], [8.935, 9.493, 19.877], [3.464, 3.828, 12.998], [7.781, 0.738, 21.566], [6.605, 2.366, 19.323], [-0.187, 4.237, 21.765], [3.942, 9.488, 22.061], [4.015, 6.888, 15.934], [4.446, 8.377, 14.586], [3.567, 1.174, 17.727], [9.23, 6.175, 19.921], [2.527, 7.742, 21.578], [4.894, 3.871, 17.981], [-0.234, 7.17, 15.459], [3.751, 2.514, 19.979], [5.523, 0.325, 16.092], [5.056, 7.74, 21.765], [3.945, 2.487, 22.058], [8.172, 0.912, 19.395], [0.788, 4.829, 17.578], [5.058, 0.736, 21.772], [0.983, -0.602, 15.866], [9.2, 5.989, 22.047], [-0.182, -0.751, 17.429], [7.831, 5.992, 23.516], [5.388, 9.486, 23.583], [6.533, 7.74, 23.15], [7.784, 4.24, 21.563], [8.283, 7.128, 15.562], [0.134, 2.488, 23.585], [7.83, 9.491, 23.526], [2.53, 0.735, 21.578], [9.179, 0.758, 17.632], [6.295, 9.176, 16.856], [8.743, 8.201, 17.521], [6.536, 0.737, 23.154], [9.196, 9.491, 22.051], [2.578, 2.484, 23.534], [4.285, 7.694, 19.058], [5.503, 1.758, 17.63], [5.058, 4.24, 21.764], [5.389, 2.492, 23.579], [0.137, 5.986, 23.579], [4.387, 5.83, 19.973], [7.829, 2.49, 23.519], [0.77, 5.452, 15.737], [2.53, 4.234, 21.578], [6.41, 4.797, 16.766], [-0.188, 0.74, 21.769], [5.39, 5.99, 23.578], [4.306, 8.64, 17.155], [1.076, 3.285, 13.08], [4.269, 0.639, 11.156], [2.683, 4.499, 18.927], [3.228, 0.138, 15.834], [9.253, 2.464, 19.927], [6.581, 0.082, 18.314], [7.77, 9.971, 12.449], [0.439, 10.368, 10.208], [9.016, 1.265, 10.285], [6.158, 6.794, 16.195], [6.211, 7.94, 18.808], [7.513, 8.976, 15.246], [1.088, 8.527, 13.88], [6.274, 1.649, 14.481], [5.545, -0.085, 13.143], [9.32, 4.363, 18.643]]}, "run_times": ["melt and quench of 2 cells with the learned potential PET-MAD, 64 runs (160 atoms): 1,913 to 5,039 s each on 4 vCPUs (AMD EPYC, Intel Xeon).", "r²SCAN relaxation, 128 runs (160 atoms): 140 to 830 s each on 16 vCPUs (AMD EPYC, Intel Xeon).", "HSE06 single point, 4 runs (160 atoms): 437 to 638 s each on 16 vCPUs (AMD EPYC)."]}